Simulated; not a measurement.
{"formula": "Tl4MnIn3S8", "space_group": "R-3m", "property": "magnetic ground state among collinear orders", "method": {"name": "r²SCAN", "program": "dft", "known_error": "On metals of V to Ni other than oxides and halides in our tests, it told rightly whether a magnet has a net moment or is an antiferromagnet in 82 of 96, made strong magnets' net moments 14% too large on average, and gave moments to 13 of 22 that have no magnetic order. Its competing phases and elements may have used any of our builds. Put on one zero, their energies agreed within 0.13 meV per atom in nine of ten, but about one magnetic run in fifty ended in another state."}, "notes": ["The moments are spins alone, and a site's is that within a sphere whose radius is about 0.4 of its atom's shortest bond.", "A label such as S2 counts that element's sites, in the structure's order.", "The values with spin–orbit coupling rest on a further run, with no atom moved and the spins started along c. All the others leave it out.", "The polarisation is averaged over about 0.1 eV.", "Moments that are too large can reverse the polarisation's sign, as they do in iron.", "In our tests r²SCAN made most magnetic metals' net moments too large, a few by over half. A weak moment can be several times too large, and even a large one may not be real.", "Without a U, r²SCAN can turn an insulating sulfide or selenide with moments into a metal, as r²SCAN did GaV₄S₈ in our tests, though most such metals had no gap in HSE06 either."], "caution": "Some of these results are doubtful; see the notes after them.", "values": {"magnetic_order": "ferromagnetic", "kind_of_order_is_decided_in_this_method": true, "net_moment_μB_per_formula_unit": 4.09, "magnetisation_T": 0.13, "site_moments_μB": {"Mn": 4.03, "S2": -0.05}, "spin_polarisation_at_fermi_level_percent": 80, "with_spin_orbit": {"sizes_of_spin_moments_μB": {"Mn": 4.03}, "net_spin_moment_μB_per_formula_unit": 4.13}, "without_it_on_the_same_k_points": {"sizes_of_spin_moments_μB": {"Mn": 4.03}, "net_spin_moment_μB_per_formula_unit": 4.11}, "list_of_orders": [{"order": "parallel spins", "energy_meV_per_magnetic_atom": 0}, {"order": "spins opposed in 2/3 of the Mn–Mn pairs at 7.67 Å and 2/3 at 8.59 Å", "energy_meV_per_magnetic_atom": 12.7}, {"order": "spins opposed in 1/3 of the Mn–Mn pairs at 7.67 Å and 1/6 at 8.59 Å", "energy_meV_per_magnetic_atom": 30}, {"order": "spins opposed in 2/3 of the Mn–Mn pairs at 7.67 Å and 1/3 at 8.59 Å", "energy_meV_per_magnetic_atom": 61}]}, "structure": {"cell": {"a": 7.672, "c": 22.09}, "sites": [["Tl", "3a", 0, 0, 0], ["Tl", "9e", 0.5, 0, 0], ["Mn", "3b", 0, 0, 0.5], ["In", "9d", 0.5, 0, 0.5], ["S", "6c", 0, 0, 0.2314], ["S", "18h", 0.1617, 0.8383, 0.5633]], "relaxed_in": "r²SCAN", "starting_structure": "a calculated one from the Alexandria database"}, "ground_state": {"method": "r²SCAN", "program": "dft", "energy_above_hull_meV_per_atom": 26}, "notes_on_the_results": {"notes": ["By their coarse meshes of k-points, the list's energies can be several meV off.", "This is the lowest state found from seven collinear starts. The list's distances and energies, per Mn, are from rougher runs with fewer k-points, on the structure relaxed from parallel spins. With the two compared states relaxed and with the full k-points, the best other state lies 10.6 meV per Mn higher. The list leaves out further states, from +122 up.", "The ground state's Fermi level lies about 0.4 eV below a gap of about 0.4 eV, with 1 hole between them for every 16 atoms. It isn't a half-metal: the minority spin has a gap of 0.60 eV, but the Fermi level lies 0.21 eV below it."]}}